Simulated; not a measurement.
{"material": "amorphous Ga₀.₇Y₀.₃O₁.₅ on GaAs", "family": "amorphous insulators on silicon, germanium and other cubic channels", "design": {"channel": "GaAs", "host": "Ga", "guest": "Y", "share": 0.3, "nitrogen": 0}, "what": "one cell of amorphous Ga₀.₇Y₀.₃O₁.₅", "formula": "Ga32Y14O69", "method": "Quenched from the melt with the learned potential PET-MAD, which also gave the vibrations, and relaxed with its cell in r²SCAN (our DFT code). The gap with vibrations is from one snapshot, so its difference from the gap at rest is noisy. A gap is at Γ. It passes over one filled level for every 20 anions, and up to as many empty ones that are spread over fewer than ten atoms. The optical permittivity is from r²SCAN in VASP.", "check_against_measurements": {"summary": "This method failed its check, against internal photoemission from one group on 12 channels and photoemission from seven groups on silicon. Between channels, a change in the insulator's conduction edge over the channel's valence edge was 0.68 eV off (root mean square), where 0.5 was allowed and predicting no change gives 0.70. A change of insulator was 0.69 eV off for electrons, against 0.64, and 0.87 for holes, against 0.92. Without silica, both were about twice as far off as predicting no change. Against internal photoemission, the conduction edges of insulators other than silica lay 0.5 eV too low on silicon, on average, and 0.5 eV too high on germanium. Barriers for holes were 0.7 eV too high on average, and Al₂O₃'s and HfO₂'s on silicon 0.9 to 2.3 eV too high. Nine of the alloy channels weren't compared, SiGe among them. The channel's gap, which the barrier for electrons subtracts, is unchecked, as are the density, the permittivity and the bonds.", "properties": {}}, "caveats": ["By our own rule, a cell is partly crystallised if its cations' strongest Bragg peak is over half a perfect crystal's. Glassy ones have 0.15 to 0.4 of it, and some lie between.", "The hybrid's gaps of these glasses can miss those of real films by about 2 eV either way. Silica's is 9.9 eV against a measured 8.9 (Afanas'ev and Stesmans, 2000)."], "quench_ps": 14.4, "partly_crystallised": false, "density_g_cm3": 4.984, "optical_permittivity_zz": 3.429, "gap_ev": {"r2scan": 3.277, "hse06": 4.374, "dielectric_dependent_pbe0": 5.512, "dielectric_dependent_pbe0_with_vibrations": 5.21}, "cations": {"Ga": {"anions_around": 4.406, "median_bond_angstrom": 1.879}, "Y": {"anions_around": 6.929, "median_bond_angstrom": 2.336}}, "largest_force_left_ev_angstrom": 0.044, "structure_from_learned_potential": {"lattice_angstrom": [[11.55, 0.0, 0.0], [0.0, 11.55, 0.0], [0.0, 0.0, 11.55]], "sites_fractional": [["O", 0.0103, 0.6603, 0.6597], ["O", 0.9871, 0.2504, 0.8307], ["O", 0.0766, 0.401, 0.0755], ["O", 0.3611, 0.0329, 0.0754], ["Ga", 0.42, 0.3109, 0.3141], ["O", 0.5904, 0.0309, 0.749], ["O", 0.446, 0.2839, 0.677], ["Ga", 0.8477, 0.8519, 0.9592], ["Y", 0.1912, 0.6873, 0.334], ["Ga", 0.6399, 0.1778, 0.4596], ["O", 0.2299, 0.0024, 0.8586], ["Ga", 0.8535, 0.276, 0.9095], ["Ga", 0.7392, 0.1038, 0.7484], ["O", 0.7109, 0.9257, 0.0293], ["Ga", 0.4851, 0.0096, 0.6302], ["O", 0.7359, 0.6415, 0.0805], ["Ga", 0.8574, 0.6605, 0.7096], ["Y", 0.2754, 0.5385, 0.7971], ["Ga", 0.1961, 0.9343, 0.4276], ["Ga", 0.3036, 0.4387, 0.5401], ["O", 0.7696, 0.745, 0.6012], ["O", 0.9665, 0.1711, 0.4449], ["O", 0.117, 0.954, 0.065], ["O", 0.4026, 0.5369, 0.647], ["Ga", 0.4311, 0.7949, 0.2753], ["Ga", 0.1236, 0.1985, 0.4036], ["O", 0.7583, 0.0677, 0.4387], ["O", 0.9063, 0.2043, 0.0511], ["O", 0.0092, 0.4028, 0.5977], ["O", 0.1493, 0.1009, 0.2696], ["O", 0.3587, 0.408, 0.913], ["Ga", 0.3013, 0.226, 0.6314], ["O", 0.1347, 0.0495, 0.5153], ["Y", 0.8564, 0.3283, 0.5135], ["Y", 0.9106, 0.3626, 0.1637], ["O", 0.0032, 0.6365, 0.9715], ["Y", 0.6974, 0.5434, 0.8933], ["Ga", 0.0557, 0.971, 0.2064], ["O", 0.0599, 0.3306, 0.31], ["O", 0.5313, 0.567, 0.0181], ["O", 0.8097, 0.7447, 0.8457], ["O", 0.8625, 0.4296, 0.956], ["O", 0.2034, 0.1896, 0.0246], ["O", 0.1639, 0.1823, 0.7196], ["Ga", 0.0576, 0.5465, 0.5489], ["Y", 0.6589, 0.8364, 0.7303], ["O", 0.3496, 0.9154, 0.3831], ["O", 0.5419, 0.9152, 0.2575], ["O", 0.8892, 0.8071, 0.1108], ["O", 0.3012, 0.322, 0.196], ["Y", 0.5475, 0.0282, 0.0057], ["Y", 0.9247, 0.03, 0.5837], ["Ga", 0.4888, 0.5604, 0.3628], ["Y", 0.0621, 0.0987, 0.934], ["O", 0.6703, 0.3072, 0.542], ["Y", 0.3596, 0.4977, 0.0795], ["O", 0.5744, 0.2533, 0.3294], ["O", 0.783, 0.7221, 0.3485], ["O", 0.2254, 0.5457, 0.2152], ["O", 0.9281, 0.5495, 0.2047], ["Ga", 0.1597, 0.404, 0.2138], ["Ga", 0.1224, 0.7783, 0.6603], ["O", 0.815, 0.5155, 0.455], ["Ga", 0.9013, 0.6516, 0.0868], ["O", 0.7346, 0.1729, 0.8906], ["O", 0.563, 0.6757, 0.2462], ["O", 0.4693, 0.8539, 0.9702], ["O", 0.2113, 0.5613, 0.5058], ["O", 0.1015, 0.4658, 0.8198], ["O", 0.3374, 0.0614, 0.6414], ["O", 0.388, 0.1494, 0.2842], ["O", 0.501, 0.8517, 0.6191], ["O", 0.5785, 0.5944, 0.4945], ["Ga", 0.8626, 0.1196, 0.3314], ["Ga", 0.4779, 0.6997, 0.9345], ["Ga", 0.4589, 0.0244, 0.3471], ["Ga", 0.3134, 0.1148, 0.938], ["O", 0.8982, 0.0244, 0.2109], ["O", 0.0268, 0.6279, 0.4152], ["Ga", 0.2712, 0.1496, 0.1695], ["Y", 0.274, 0.8521, 0.0169], ["O", 0.2528, 0.2682, 0.4769], ["Ga", 0.1903, 0.0241, 0.6933], ["O", 0.0649, 0.923, 0.697], ["Ga", 0.892, 0.604, 0.3454], ["O", 0.3059, 0.7764, 0.183], ["O", 0.8095, 0.2666, 0.3001], ["O", 0.5746, 0.6802, 0.8126], ["Ga", 0.0844, 0.3324, 0.7282], ["Y", 0.7051, 0.8083, 0.1966], ["O", 0.4909, 0.4624, 0.2302], ["Ga", 0.0211, 0.4827, 0.9501], ["O", 0.5213, 0.0762, 0.4872], ["O", 0.3237, 0.6536, 0.956], ["Y", 0.3761, 0.7163, 0.5808], ["O", 0.4558, 0.1726, 0.9087], ["O", 0.7069, 0.4064, 0.1404], ["O", 0.6713, 0.1316, 0.1262], ["O", 0.0957, 0.8678, 0.3191], ["Ga", 0.8112, 0.0707, 0.0609], ["O", 0.2011, 0.7991, 0.5189], ["O", 0.8051, 0.9622, 0.7109], ["O", 0.4244, 0.4203, 0.436], ["Ga", 0.6197, 0.5445, 0.1515], ["Ga", 0.7235, 0.6514, 0.4835], ["Ga", 0.6712, 0.2681, 0.2075], ["O", 0.3831, 0.6805, 0.387], ["O", 0.2507, 0.7205, 0.7306], ["O", 0.7671, 0.5308, 0.7151], ["Y", 0.5752, 0.4419, 0.6336], ["O", 0.9053, 0.997, 0.9458], ["O", 0.8391, 0.184, 0.6487], ["O", 0.5969, 0.4013, 0.8205], ["O", 0.2376, 0.3809, 0.6746], ["Ga", 0.4646, 0.3157, 0.8369]]}, "structure_after_r2scan": {"lattice_angstrom": [[12.116, 0.142, 0.174], [0.142, 11.16, -0.265], [0.174, -0.265, 11.294]], "sites_fractional": [["O", 0.0027, 0.6738, 0.6561], ["O", 0.9995, 0.2051, 0.7885], ["O", 0.0665, 0.3924, 0.0664], ["O", 0.3506, 0.0205, 0.0755], ["Ga", 0.4278, 0.3154, 0.2963], ["O", 0.5799, 0.0411, 0.742], ["O", 0.4457, 0.2845, 0.682], ["Ga", 0.8391, 0.8387, 0.9593], ["Y", 0.1957, 0.6842, 0.3353], ["Ga", 0.6387, 0.1899, 0.4609], ["O", 0.2462, 0.9903, 0.8536], ["Ga", 0.8644, 0.2576, 0.8687], ["Ga", 0.7133, 0.1115, 0.7474], ["O", 0.7016, 0.9199, 0.0092], ["Ga", 0.4847, 0.0089, 0.6228], ["O", 0.7315, 0.6378, 0.0762], ["Ga", 0.8538, 0.6572, 0.7007], ["Y", 0.2677, 0.5381, 0.7985], ["Ga", 0.201, 0.9513, 0.427], ["Ga", 0.2943, 0.4394, 0.5253], ["O", 0.7563, 0.7397, 0.6074], ["O", 0.965, 0.1912, 0.4746], ["O", 0.12, 0.9318, 0.0649], ["O", 0.3884, 0.5495, 0.6443], ["Ga", 0.431, 0.7898, 0.2716], ["Ga", 0.1149, 0.2119, 0.4142], ["O", 0.7604, 0.0878, 0.4577], ["O", 0.9112, 0.1935, 0.0242], ["O", 0.0204, 0.4024, 0.5968], ["O", 0.1692, 0.0895, 0.2917], ["O", 0.3576, 0.413, 0.917], ["Ga", 0.3123, 0.2287, 0.6286], ["O", 0.1318, 0.0617, 0.5342], ["Y", 0.839, 0.3623, 0.5596], ["Y", 0.9127, 0.3458, 0.1585], ["O", 0.9819, 0.6372, 0.9676], ["Y", 0.7073, 0.5267, 0.8888], ["Ga", 0.0665, 0.9692, 0.2142], ["O", 0.0644, 0.3215, 0.2989], ["O", 0.5367, 0.5691, 0.0152], ["O", 0.7967, 0.7317, 0.8428], ["O", 0.8679, 0.4142, 0.9322], ["O", 0.1929, 0.1753, 0.0348], ["O", 0.2027, 0.1914, 0.7459], ["Ga", 0.0581, 0.5497, 0.5445], ["Y", 0.6521, 0.839, 0.7421], ["O", 0.3517, 0.9197, 0.3782], ["O", 0.5327, 0.9176, 0.2354], ["O", 0.8709, 0.8097, 0.1179], ["O", 0.3, 0.3201, 0.1928], ["Y", 0.5352, 0.0203, 0.0377], ["Y", 0.9382, 0.0684, 0.6342], ["Ga", 0.4902, 0.5596, 0.3675], ["Y", 0.0625, 0.0681, 0.9389], ["O", 0.6613, 0.325, 0.5491], ["Y", 0.3618, 0.5231, 0.0833], ["O", 0.5766, 0.2598, 0.3289], ["O", 0.7795, 0.7272, 0.3474], ["O", 0.2103, 0.5441, 0.2004], ["O", 0.9163, 0.542, 0.2037], ["Ga", 0.1577, 0.3932, 0.1944], ["Ga", 0.112, 0.7907, 0.6723], ["O", 0.8242, 0.5274, 0.4597], ["Ga", 0.8872, 0.6476, 0.0922], ["O", 0.734, 0.168, 0.901], ["O", 0.5669, 0.675, 0.2556], ["O", 0.4816, 0.8526, 0.945], ["O", 0.2054, 0.5681, 0.5016], ["O", 0.1045, 0.4565, 0.8238], ["O", 0.3397, 0.0553, 0.6197], ["O", 0.4048, 0.1507, 0.2644], ["O", 0.5006, 0.8455, 0.626], ["O", 0.5832, 0.585, 0.4916], ["Ga", 0.8714, 0.1296, 0.3567], ["Ga", 0.4907, 0.6897, 0.916], ["Ga", 0.4585, 0.0289, 0.3458], ["Ga", 0.309, 0.1166, 0.9378], ["O", 0.9306, 0.0381, 0.2356], ["O", 0.0301, 0.6308, 0.4086], ["Ga", 0.2718, 0.1455, 0.1765], ["Y", 0.2837, 0.8464, 0.0022], ["O", 0.2513, 0.2685, 0.4735], ["Ga", 0.2005, 0.0293, 0.6933], ["O", 0.0667, 0.9458, 0.7268], ["Ga", 0.8969, 0.6143, 0.3487], ["O", 0.3286, 0.7457, 0.1659], ["O", 0.8124, 0.2706, 0.3018], ["O", 0.5835, 0.651, 0.7883], ["Ga", 0.0998, 0.3239, 0.7222], ["Y", 0.6997, 0.8115, 0.1981], ["O", 0.4875, 0.4615, 0.2226], ["Ga", 0.0112, 0.4789, 0.9467], ["O", 0.5286, 0.0764, 0.4811], ["O", 0.3408, 0.6576, 0.9388], ["Y", 0.3603, 0.732, 0.5904], ["O", 0.4498, 0.171, 0.9287], ["O", 0.7087, 0.4034, 0.1358], ["O", 0.6794, 0.1211, 0.1335], ["O", 0.1161, 0.8626, 0.3195], ["Ga", 0.7943, 0.0774, 0.0223], ["O", 0.2002, 0.8211, 0.5345], ["O", 0.7967, 0.974, 0.706], ["O", 0.42, 0.4202, 0.432], ["Ga", 0.6189, 0.5413, 0.148], ["Ga", 0.7159, 0.6524, 0.4778], ["Ga", 0.6825, 0.2672, 0.214], ["O", 0.382, 0.6807, 0.3916], ["O", 0.23, 0.7268, 0.7446], ["O", 0.793, 0.5077, 0.7069], ["Y", 0.5527, 0.4557, 0.6451], ["O", 0.905, 0.9785, 0.9389], ["O", 0.8142, 0.2243, 0.6976], ["O", 0.5953, 0.391, 0.824], ["O", 0.2405, 0.3872, 0.6663], ["Ga", 0.466, 0.3108, 0.8477]]}, "run_times": ["r²SCAN and HSE06 on the channel's crystal in our DFT code (8 atoms): 46 s on 16 vCPUs (Intel Xeon).", "melt, quench and vibrations of the glass with PET-MAD, 6 runs (115 atoms): 2,493 to 2,581 s each on 4 vCPUs (AMD EPYC).", "r²SCAN relaxation of the glass in our DFT code, 6 runs (115 atoms): 159 to 598 s each on 16 vCPUs (AMD EPYC, Intel Xeon).", "levels of the glass in our DFT code, once with HSE06 and twice with dielectric-dependent PBE0, 6 runs (115 atoms): 374 to 650 s each on 16 vCPUs (AMD EPYC).", "melt and quench of the insulator on the channel with PET-MAD, 10 runs (250 atoms): 630 to 1,805 s each on 16 vCPUs (AMD EPYC, Intel Xeon).", "r²SCAN relaxation of the stack in our DFT code, 10 runs (250 atoms): 332 to 752 s each on 16 vCPUs (AMD EPYC, Intel Xeon)."]}